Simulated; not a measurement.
{"formula": "ZnGa2VO6", "space_group": "C2/c", "property": "band gap and magnetic moments under pressure", "method": {"name": "r²SCAN+U (U = 1 eV on V), from cells of slightly less and more volume with the shape and atoms relaxed, at 0 K", "program": "dft", "known_error": "In our tests of r²SCAN on nine mostly stiff crystals without moments, the gap's dE/d ln V was on average 1.0 eV from the measured one and its dE/dP 7 meV per GPa, though a soft crystal's error per GPa can be many times that, and those tests say nothing of a magnet's slopes."}, "notes": ["The remaining notes are on the crystal's structure and ground state.", "r²SCAN+U can choose the wrong magnetic order, or give one to a crystal that really has none.", "A U can give moments to a compound with one d electron that really has none, as it does the metal SrVO₃, and VO₂, whose ions really pair."], "caution": "Some of these results are doubtful; see the notes after them.", "structure": {"cell": {"a": 10.35, "b": 8.147, "c": 5.802, "beta": 111.09}, "sites": [["Zn", "4e", 0, 0.2039, 0.25], ["Ga", "8f", 0.2201, 0.089, 0.7616], ["V", "4e", 0, 0.5957, 0.25], ["O", "8f", 0.0889, 0.3925, 0.1352], ["O", "8f", 0.1434, 0.0452, 0.4294], ["O", "8f", 0.1455, 0.2975, 0.7471]], "relaxed_in": "r²SCAN+U (U = 1 eV on V)", "starting_structure": "a calculated one from the Alexandria database"}, "values": {"gap_slope_with_pressure_meV_per_GPa": 7.8, "gap_slope_with_log_volume_eV": -0.97, "least_direct_gap_slope_with_log_volume_eV": -0.94, "log_moment_slope_with_log_volume": 0.05, "hydrostatic_bulk_modulus_GPa": 125}, "ground_state": {"method": "r²SCAN+U", "program": "dft", "energy_above_hull_meV_per_atom": 88, "band_gap_eV": 1.38, "magnetic_order": "ferromagnetic"}, "notes_on_the_results": {"notes": ["With 2% less and more volume (steps of 0.02 in ln V), and the shape and atoms relaxed, in the same magnetic order, the pressure changes by +2.52 and −2.46 GPa, which is a bulk modulus of 125 GPa. Each 1% of volume changes a by 0.36%, b by 0.42% and c by 0.27%, and the angles too.", "The r²SCAN+U gap changes by +19 meV when squeezed and by −20 meV when stretched, so dE/d ln V is −0.97 eV and dE/dP is 7.8 meV per GPa.", "The least direct gap changes by +17 meV when squeezed and by −20 meV when stretched, so its dE/d ln V is −0.94 eV and its dE/dP is 7.5 meV per GPa.", "The integral of the spin density's size, which is 0.12 μB per atom, changes by −0.05% when squeezed and by +0.15% when stretched, so d ln m/d ln V is 0.05. The net moment doesn't change.", "A small strain leads to a lower energy, so the structure may be unstable, and these results are for it with its symmetry kept.", "A slope of under 1 eV in the volume is within the method's error, so even its sign is unsure."]}, "run_times": {"this_property": ["r²SCAN+U relaxation in a fixed cell, 7 runs (20 atoms, 175 k-points, spin-polarised): from 30 s (2 steps) to 54 s (5 steps) on 16 vCPUs, summing to 5.0 min.", "r²SCAN+U single point with band energies, 3 runs (20 atoms, 175 k-points, spin-polarised): from 20 s to 27 s (both of those: bands at 49 k-points) on 16 vCPUs, summing to 69 s.", "Together these used 98 vCPU-minutes."]}}